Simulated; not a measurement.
{"formula": "HfAuAl", "space_group": "F-43m", "property": "spin–orbit splittings at the band edges", "method": {"name": "r²SCAN with spin–orbit coupling", "program": "dft", "known_error": "In our tests on 11 semiconductors with no atom heavier than tellurium, r²SCAN's split-off energies were typically 5% under the measured ones (in Carrier and Wei, arXiv:cond-mat/0403409), while its gaps are usually too narrow, and its spin splittings have had only one test against measurement (Sakano et al., arXiv:1205.3005)."}, "notes": ["The bands, and so the gap, were made self-consistent with spin–orbit coupling, with no atom moved.", "Coordinates of k are in the reciprocal axes of the conventional cell.", "The remaining notes are on the crystal's structure and ground state.", "In an intermetallic compound, boride, carbide or silicide of a transition metal, the gap in r²SCAN can be too wide as well as too narrow."], "caution": "The crystal's structure or ground state is in some doubt; see the notes after the results.", "values": {"r²SCAN_gap_without_the_coupling_eV": 0.82, "r²SCAN_gap_with_the_coupling_eV": 0.72, "valence_top_at": "near k = (0.11, 0.11, 0.11)", "conduction_bottom_at": "near k = (1, 0.01, 0)", "valence_spin_splitting_meV": 86, "conduction_spin_splitting_meV": 9, "conduction_spin_splitting_coefficient_α_eV_Å": 0.31}, "structure": {"cell": {"a": 6.25}, "sites": [["Hf", "4a", 0, 0, 0], ["Au", "4c", 0.25, 0.25, 0.25], ["Al", "4b", 0.5, 0.5, 0.5]], "relaxed_in": "r²SCAN", "starting_structure": "a calculated one from the Alexandria database"}, "ground_state": {"method": "r²SCAN", "program": "dft", "energy_above_hull_meV_per_atom": 26, "magnetic_order": "none"}, "notes_on_the_results": {"notes": ["Without the coupling, neither edge is a threefold level that lies clear of the other bands, so no split-off energy is given.", "Spins at the valence edge: the band's two branches lie 86 meV apart. The edge lies 0.193 Å⁻¹ from Γ, where time reversal makes them meet, and 31 meV higher than the band there. At Γ the level is fourfold, or nearly, so no one linear coefficient describes it. In the directions that were tried, a step of 0.004 Å⁻¹ parts the two levels nearest the gap as an α of up to 0.10 eV Å would, which doesn't count.", "Spins at the conduction edge: the band's two branches lie 8.5 meV apart. The edge lies 0.014 Å⁻¹ from X, where time reversal makes them meet, and 2.1 meV lower than the band there. Near X they part by 2αk, with a linear coefficient α of 0.31 eV Å across [1 0 0] and next to nothing along it. The spins turn the opposite way to k as k goes round the point, in Dresselhaus's pattern. Their component along any one axis makes up at most 50% of their squared length, with each direction of k weighted by its splitting squared. The points that are equivalent to it, or nearly, have other axes, and over them all the share is 33%. Rashba's pattern makes up 0% of the spins' squared length, with the same weights.", "The remaining notes are on the crystal's structure and ground state.", "The crystal lies 26 meV per atom above another structure of this formula, one from our own calculations in space group P-62m."]}, "run_times": {"this_property": ["r²SCAN+SOC single point with band energies (3 atoms, 6×6×6 k-mesh, with a search for the band edges over many further k-points): 9 s on 4 vCPUs (AMD EPYC)."]}}